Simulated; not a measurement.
{"title": "SnCl₂(g) → SnCl₂*, at two bonded surface atoms (bare Ge and bare Ge) on otherwise H-covered Si(110)", "sort": "addition to dangling bonds", "process": "epitaxy on Si from the vapour, or its doping, pretreatment or contamination", "equation": "SnCl₂(g) → SnCl₂*", "surface": "H-covered Si(110): unreconstructed. Each dangling bond bears H, except at the reacting site. The site is two bonded surface atoms (Ge and Ge), which are bare. What it costs to uncover a site isn't counted. In the equation, * marks a group on the surface.", "molecules": ["tin dichloride"], "series": [{"series": "addition to dangling bonds, as the reaction changes (crystal: Si; face: (110); cover of the other sites: H; at two bonded surface atoms (bare Ge and bare Ge))", "what_changes": "the reaction", "here": "SnCl₂(g) → SnCl₂*"}, {"series": "addition to dangling bonds, as the face changes (reaction: SnCl₂(g) → SnCl₂*; crystal: Si; cover of the other sites: H; site's atoms: Ge and Ge)", "what_changes": "the face", "here": "(110), at two bonded surface atoms (bare Ge and bare Ge)"}, {"series": "addition to dangling bonds, as the site's atoms change (reaction: SnCl₂(g) → SnCl₂*; crystal: Si; face: (110); cover of the other sites: H; site: two bonded surface atoms)", "what_changes": "the site's atoms", "here": "at two bonded surface atoms (bare Ge and bare Ge)"}], "method": {"slab": "The slab has 5 atomic layers, and was built at the bulk's r²SCAN+rVV10 lattice constants. Its lowest layer is held, as is the underside's ending of H. The top's reconstruction and cover were chosen, and weren't tested against others. For this record DFT relaxed all but the 24 held atoms of the slab's 82 (Ge₂Si₅₈H₂₂), in a periodic cell of 11.53 by 10.87 Å at 90° (1.25 nm²) that is 25 Å high. Any DFT that went into making the slab beforehand, as for its lattice constants, was done in our DFT code, another plane-wave PAW code.", "dft": "Plane-wave PAW DFT in VASP 6.6.1, with a cutoff of 500 eV, a 2×2 mesh of k-points shifted from Γ by 0.5 and 0.5 of a step, Gaussian smearing of 0.02 eV and a dipole correction. Each gas is one molecule in a box, at the same cutoff. The PAW datasets are VASP's Cl_h, Ge_d, H_GW, Si and Sn_d, whose projectors are applied in real space on slabs. Structures were converged on r²SCAN+rVV10's own forces, to 0.03 eV/Å unless a doubt says otherwise, by our optimiser, in which a learned potential only chooses the next point. Each energy is then a single point from a fresh start, with its total moment held at a whole number. Where a closed shell on a slab had orbitals that polarise easily, or a narrow gap, a start with opposed moments was tried too, and a triplet if that won, if the gap was narrow or, in r²SCAN+rVV10, if one atom had filled and empty levels close together. A molecule with a small gap was tried at other total moments. Other methods began from r²SCAN+rVV10's moments, and on a slab kept an open shell's total. The lowest state is given, and that search can miss a lower one. The values in HSE06-D3(BJ), rev-vdW-DF2 and RPBE are such single points on r²SCAN+rVV10's structures, and not those methods' own minima or saddles. RPBE has no dispersion term, so can put a state that dispersion binds, as it does a large adsorbed molecule, far too high. Short launches in RPBE start each run, seed its spins, and print the charges of r²SCAN+rVV10's orbitals, which they then hold still. Their energies and forces, of which VASP can warn, aren't used.", "search": "Paths were searched with the potential PET-MAD (PET-MAD-S 1.6, learned from r²SCAN without spin), with D3(BJ) added. From 1 choice of reacting atoms it relaxed 80 poses with the bonds half made, tried to climb from 7 of them to saddles, and drove the bonds from 26 other starts, and found 26 paths, repeats included. 3 of the lowest paths were then tried in DFT. The record gives one that runs downhill from the gas if there is one, and otherwise the lowest, preferring those without side reactions. A lower path, or another reaction altogether, may exist. Any barrier between the gas and the path's start wasn't searched for in DFT.", "clusters": "A value “on a cluster” is the slab's in HSE06-D3(BJ), plus the named method's less HSE06-D3(BJ)'s on H12Cl2Ge2Si4Sn, which is cut from each structure around the reacting atoms, with H on its 10 cut bonds. A gas is its own cluster. Those runs are PySCF's, all-electron and scalar-relativistic (X2C), with density fitting and no counterpoise correction. The functionals are in x2c-TZVPPall with added diffuse functions, and the VV10 and rVV10 terms are evaluated on densities that were converged without them. Whatever the cluster leaves out, such as most of a molecule's binding by dispersion, stays the hybrid's. In six other cases, ωB97M-V's values on a cluster lay a mean 0.07 eV (6%) from its values on the whole slab in our DFT code, mostly binding more, and 0.19 eV (25%) for one adsorption."}, "known_errors": ["This sort of step missed our check against measurements. Against the measured activation energy of acetylene's sticking on Si(001), with zero-point terms added and the lowest of our mechanisms, r²SCAN+rVV10 was 0.50 eV too low (311% of its size). On the same structures the error was 0.48 eV (302%) in HSE06-D3(BJ), 0.41 eV (255%) in rev-vdW-DF2, 0.01 eV (6%) in RPBE. An apparent activation energy of sticking is only a rough measure of the saddle's energy from the gas. These checks, and any counts of repeated searches, are from calculations in our DFT code, another code. On our DFT code's structures for 81 cases, VASP's barriers and energies differed from that code's by a mean 0.016 eV in r²SCAN+rVV10 (1.4% of their mean size), by 0.009 eV or less in HSE06-D3(BJ) and RPBE (under 1%), and by 0.031 eV in rev-vdW-DF2 (3%). In the 38 quickest of 64 cases that were repeated whole, r²SCAN+rVV10's values differed by a median 0.013 eV (1%). But three of those searches ended with another path or site, and had values up to fourfold, or 1.5 eV, apart.", "In 94 random steps of this kind, a second search with two to four times the tries found a path more than 0.1 eV lower, or one with no barrier, in 6, where barriers averaged 1.0 eV. Six slower ones hadn't ended, and neither search can find a mechanism that wasn't among its routes.", "In our DFT code, a finer k-mesh moved barriers and reaction energies by under 0.01 eV on average (under 1%), and by 0.17 eV at most.", "Energies are electronic ones, extrapolated to no smearing, with no zero-point, thermal or entropy terms and no spin–orbit coupling. They hold for this slab and coverage, and the slab's size wasn't varied for this case."], "doubts": ["Some of these results are doubtful; see the notes after them."], "reacting_bonds": {"site_and_mechanism": "the Sn atom bridges the two sites", "bonds_to_form": ["Sn83–Ge5", "Sn83–Ge2"]}, "outcome": "No saddle was found, and the barrier is unknown. At the path's start the gas is chemically bound, but not by all of the named bonds. The atoms were dragged into the product's bonding, and fell out of it when they were let go.", "values": [{"quantity": "barrier", "definition": "No saddle was found, in r²SCAN+rVV10. The other methods didn't test that.", "eV": null}], "notes": ["HSE06-D3(BJ)'s exact exchange is on VASP's coarser grid (PRECFOCK = Fast). "], "states": {"about": "All of these are r²SCAN+rVV10's, unless a key names another method. An atom's number is its place in the cell, and a bonded neighbour is any atom within about 1.3 times the sum of the covalent radii, which at a saddle can be a mere contact. Energies count from the surface before the step, with any arriving gas far away. Stiff vibrations are the harmonic ones above 1300 cm⁻¹, of the atoms around the reacting bonds alone. A slab's gap and edges are those of the whole thin slab at its k-points, surface states and underside included, so they aren't the material's own. Those points omit Γ, so they can overstate even the slab's gap, and serve only to compare states. Where a molecule has no bound empty level, its LUMO is a state of its box. The dipole is the whole cell's, and is positive where its positive end is on top. Bader's charges are left out where their basins were doubtful, and on a slab with covalent bonds between like atoms, where their signs can mislead. Hirshfeld's are on another scale, and are usually several times smaller. ", "in_order": [{"state": "the surface before the step", "is": "a minimum", "stiff_vibrations_per_cm": [2128, 2156], "bonded_neighbours_Å": {"Ge2": "Ge5 2.40, Si4 2.44, Si14 2.51", "Ge5": "Si3 2.38, Si17 2.38, Ge2 2.40"}, "hirshfeld_charges_e": {"Ge2": -0.04, "Ge5": 0.1}, "gap_eV": {"r²SCAN+rVV10": 1.15, "HSE06-D3(BJ)": 1.57}, "band_edges_from_the_vacuum_eV": {"r²SCAN+rVV10": {"highest_filled": -5.24, "lowest_empty": -4.08}, "HSE06-D3(BJ)": {"highest_filled": -5.44, "lowest_empty": -3.87}}, "dipole_e_Å": -0.05}, {"state": "the arriving gas", "is": "a molecule of SnCl₂", "bonded_neighbours_Å": {"Sn83": "Cl85 2.37, Cl84 2.37"}, "hirshfeld_charges_e": {"Sn83": 0.47}, "homo_lumo_gap_eV": {"r²SCAN+rVV10": 3.51, "HSE06-D3(BJ)": 4.14}}, {"state": "the path's start", "is": "a minimum", "energy_eV": -1.89, "lengths_Å": {"Sn83–Ge5": 3.53, "Sn83–Ge2": 2.74}, "stiff_vibrations_per_cm": [2143, 2174], "bonded_neighbours_Å": {"Ge2": "Si14 2.38, Si4 2.38, Ge5 2.42, Sn83 2.74", "Ge5": "Cl85 2.31, Si3 2.37, Si17 2.38, Ge2 2.42", "Sn83": "Cl84 2.40, Cl85 2.89, Ge2 2.74"}, "hirshfeld_charges_e": {"Ge2": -0.07, "Ge5": 0.09, "Sn83": 0.33}, "gap_eV": {"r²SCAN+rVV10": 1.94, "HSE06-D3(BJ)": 2.36}, "dipole_e_Å": -0.29, "other_bonds_since_the_reactants": "Ge5–Cl85 formed, and Sn83–Cl85 parted"}, {"state": "the path's end", "is": "no minimum, but the point to which the atoms were dragged", "energy_eV": -1.77, "lengths_Å": {"Sn83–Ge5": 3.17, "Sn83–Ge2": 2.67}, "other_bonds_since_the_reactants": "Ge5–Cl85 formed"}]}, "structures": {"about": "Positions in Å of the reacting groups and the atoms that hold them, with the vacuum along +z. The slab is periodic in its plane, so two bonded atoms may be printed a cell apart. The minima and saddles are r²SCAN+rVV10's.", "the path's start": "Ge2 3.75 1.21 14.96; Si3 7.73 1.32 14.83; Si4 1.91 2.72 14.87; Ge5 5.72 2.58 14.70; Si14 3.83 -0.05 12.95; Si17 5.77 4.16 12.93; Sn83 4.59 0.82 17.54; Cl84 2.49 1.60 18.43; Cl85 5.60 3.44 16.84"}, "notes_on_the_results": {"doubts": ["By the path's start, Ge5–Cl85 formed, and Sn83–Cl85 parted too. The equation doesn't show that, and the energies include it.", "One of the potential's lowest adsorbed complexes reacted as DFT relaxed it, by this step or another, so there may be a way with no barrier, or a deeper well before the saddle."]}, "run_times": ["relaxations with the learned potential PET-MAD and D3(BJ) (82 atoms): 26 s on 8 vCPUs (AMD EPYC).", "search for the step's paths with the learned potential PET-MAD and D3(BJ) (85 atoms): 1,500 s on 16 vCPUs (Intel Xeon).", "single points of a molecule or a capped cluster in HSE06-D3(BJ), ωB97M-V, r²SCAN+rVV10, in a triple-zeta basis, in PySCF, 2 runs (3 to 18 atoms): 37 to 151 s each on 8 vCPUs (AMD EPYC, Intel Xeon).", "single points of a molecule or a capped cluster in HSE06-D3(BJ), ωB97M-V, r²SCAN+rVV10, in a triple-zeta basis, in PySCF (21 atoms): 241 s on 16 vCPUs (Intel Xeon)."]}